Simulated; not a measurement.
{"material": "amorphous SiO₂/largely crystalline HfO₂ with an oxide layer of Cs", "family": "dipole layers between amorphous silica and largely crystalline hafnia", "design": {"dopant": "Cs", "codopant": null, "share": 50}, "added_cations_1e14_per_cm2": {"Cs": 7.26}, "method": "Learned potentials made this structure. NEP89 quenched the two films, and PET-MAD relaxed them, and then, with every mass set to 25 u, melted the middle of the stack at 5000 K, held it at 3200 K for 4.5 ps, cooled it to 1400 K in 9 ps and then to 100 K, and relaxed it. r²SCAN at 500 eV (PAW, Γ point, dipole correction) then relaxed it for up to 12 steps, towards 0.12 eV/Å. Atoms tagged 0 stayed where the potentials put them, and those tagged 2 moved as one body. The undoped stacks' and crystalline oxides' values were calculated beforehand in the DFT code, with the same PAW files. A threshold shift is the vacuum step of a blank, which is the same stack with a layer of HfO₂, less this stack's.", "check_against_measurements": "This method missed its check: for six elements, differences between mean shifts were 0.32 V off, where 0.25 was allowed and predicting no change gives 0.44. That supports a large change's direction, and not its size. The other quantities are unchecked. No measured shift was compared for Cs.", "limits": "There is no silicon channel, gate metal or fixed charge, and the layer was put at the interface by hand. The potentials have no explicit long-range electrostatics. PET-MAD's energies favour large dipoles more than r²SCAN's do, so it probably exaggerates differences between layers. The slab's free faces can set its gap. The melt's height is fixed by an assumed volume for each oxide, which the added thickness mostly repeats.", "note": "This is one small glass. Its step scatters from glass to glass by 0.6 to 1.2 V, depending on the layer, so only the mean of many is a prediction. A state's shares are as the DFT code divides it among the atoms, and another division would give other shares.", "zero_of_the_shifts": "The blank only adds HfO₂ to HfO₂, which should shift nothing, yet its vacuum step lies 0.26 ± 0.05 V from that of the stack with no layer, for an unknown cause. So the zero of these shifts is unsure by about that much, and those from the blank were mostly more negative than the measured ones.", "threshold_shift_of_all_cells_V": {"mean": -2.41, "standard_error": 0.131, "cells": 118, "mean_from_the_stack_with_no_layer": -2.133}, "r2SCAN": {"vacuum_step_hafnia_less_silica_eV": -1.416, "slab_gap_eV": 3.717, "highest_filled_state_shares": {"Si": 0.05, "O": 0.92, "Hf": 0.0, "Cs": 0.02}, "lowest_empty_state_shares": {"Si": 0.0, "O": 0.4, "Hf": 0.6, "Cs": 0.0}, "threshold_shift_V": 0.454, "largest_force_left_eV_per_angstrom": 0.065, "dopants": {"Cs": {"effective_coordination_number": 5.98, "oxygen_bond_angstrom": 3.097, "share_of_its_oxygens_on_Si": 0.65, "share_of_its_oxygens_on_Hf": 0.38}}, "Si_O_Si_bridges": 45, "oxygens_on_one_Si": 6, "O_O_bonds": 0}, "structure_from_the_learned_potentials": {"cell_angstrom": [10.5, 10.5, 30.0], "elements": "Si O Si O O Si Si O Si O O O O Si O Si O O O O Si O Si O O Si Si Si O O O O Si O O Si O O O Si O O O Si O Si O O O O O O O Si Si O O O O O O O Si Si Si O Si O O Si O O Hf Hf Hf Hf Hf O O O Hf Hf O Hf Hf O O O O O O Hf O O O O O O Hf Hf O Hf O O O O O O Hf O O O Hf O Hf O Hf Hf O O O O O Hf O Hf O O O O O Hf Hf O Hf Hf O O O O O O O O Cs Cs O Cs Cs O Cs O Cs Cs O Cs", "tags": "111100101001000000000101111000010101001010100010101100110001111111110011222122222111221121121212111112121112121222121121221212121221122121112122111111111111", "positions_angstrom": [[6.927, 4.751, 8.83], [3.674, 3.832, 11.282], [0.489, 1.818, 10.872], [2.616, 7.761, 11.014], [0.617, 8.298, 5.533], [5.634, 7.336, 8.213], [4.283, 5.068, 10.365], [6.863, 6.361, 8.663], [4.218, 0.034, 12.812], [8.092, 10.269, 7.609], [0.619, 5.64, 5.668], [4.856, 8.049, 9.435], [3.835, 1.949, 5.042], [0.667, 4.243, 6.498], [4.625, 6.351, 7.387], [8.202, 0.136, 6.014], [4.425, 3.103, 7.284], [7.179, 9.641, 5.202], [0.771, 4.534, 8.097], [8.822, 2.155, 8.243], [4.677, 1.736, 8.122], [5.473, 4.339, 9.426], [8.435, 2.931, 6.876], [2.768, 9.738, 9.414], [8.812, 4.854, 12.441], [6.974, 10.277, 14.395], [3.505, 2.253, 11.055], [1.352, 7.004, 6.128], [7.817, 1.752, 5.892], [5.42, 7.312, 5.041], [9.778, 3.491, 6.176], [0.394, 8.928, 10.14], [3.579, 0.453, 5.685], [10.282, 3.275, 10.772], [2.006, 3.444, 6.066], [3.701, 8.752, 10.33], [9.753, 10.49, 5.534], [1.272, 7.04, 7.762], [4.485, 9.524, 11.52], [5.799, 8.831, 5.607], [4.46, 1.535, 12.155], [2.869, 7.014, 5.58], [1.96, 1.975, 11.516], [7.788, 0.97, 8.657], [6.238, 1.427, 8.446], [0.658, 9.84, 6.03], [7.872, 2.559, 11.621], [2.009, 0.063, 5.476], [0.646, 6.287, 10.184], [0.725, 9.852, 7.639], [7.985, 0.419, 10.19], [7.759, 0.285, 12.977], [3.978, 0.544, 7.263], [3.627, 3.347, 5.888], [0.964, 7.674, 11.051], [0.71, 0.991, 9.517], [5.976, 8.555, 7.2], [4.214, 4.76, 5.289], [7.401, 4.099, 7.399], [4.903, 6.07, 11.403], [0.435, 7.599, 12.522], [3.88, 1.836, 9.545], [8.794, 3.886, 11.212], [1.476, 5.808, 8.87], [8.344, 1.017, 11.677], [7.532, 8.876, 14.85], [1.172, 9.97, 9.168], [8.109, 4.497, 9.882], [4.566, 9.791, 5.124], [4.319, 6.324, 5.784], [9.98, 0.969, 11.847], [2.991, 5.444, 9.362], [6.878, 4.325, 23.427], [9.466, 2.572, 24.526], [4.215, 9.574, 24.518], [0.43, 5.964, 20.613], [9.468, 9.572, 24.523], [8.319, 0.826, 24.951], [5.469, 6.073, 22.943], [2.748, 6.074, 23.138], [1.632, 4.325, 23.43], [7.604, 9.752, 20.409], [7.239, 7.956, 21.387], [5.658, 2.506, 20.406], [9.465, 6.071, 24.525], [5.51, 4.328, 24.902], [5.688, 9.598, 19.85], [1.705, 0.756, 21.363], [0.259, 7.827, 24.892], [0.956, 6.347, 18.756], [6.983, 3.989, 21.268], [1.632, 7.825, 23.422], [6.996, 0.896, 15.614], [8.318, 4.325, 24.954], [1.218, 7.748, 21.284], [0.258, 4.32, 24.9], [6.017, 2.074, 18.504], [0.447, 9.76, 18.73], [7.628, 1.248, 17.539], [8.997, 2.655, 21.052], [4.106, 1.298, 20.772], [6.881, 7.82, 23.424], [9.236, 7.054, 20.004], [2.745, 2.577, 23.142], [9.583, 1.418, 16.963], [4.147, 3.886, 20.351], [7.844, 10.01, 18.423], [0.22, 2.567, 22.944], [4.453, 5.982, 20.481], [8.0, 6.071, 23.132], [7.041, 1.049, 21.28], [5.466, 2.583, 22.942], [6.882, 0.825, 23.424], [2.745, 9.576, 23.13], [0.031, 1.275, 18.667], [5.508, 0.826, 24.891], [2.381, 2.58, 20.457], [0.736, 9.637, 20.732], [8.319, 7.818, 24.951], [4.1, 7.691, 21.388], [7.994, 2.577, 23.137], [3.068, 7.829, 24.949], [9.487, 0.224, 20.671], [4.216, 2.576, 24.528], [2.703, 9.377, 19.73], [1.629, 0.825, 23.424], [0.29, 2.58, 20.258], [3.068, 0.823, 24.95], [1.739, 4.468, 21.256], [0.217, 9.576, 22.938], [5.509, 7.825, 24.895], [4.183, 9.629, 21.027], [2.215, 7.854, 18.424], [3.068, 4.328, 24.959], [4.217, 6.075, 24.528], [7.789, 6.057, 20.83], [5.468, 9.571, 22.935], [6.228, 6.053, 19.651], [3.696, 6.626, 18.838], [8.558, 2.25, 19.169], [0.224, 6.07, 22.945], [2.511, 8.244, 16.616], [0.259, 0.82, 24.898], [7.991, 9.572, 23.142], [6.028, 3.981, 13.407], [3.479, 7.524, 13.915], [9.362, 4.657, 20.993], [7.695, 7.577, 11.666], [1.003, 4.848, 13.169], [2.856, 10.334, 13.551], [3.663, 0.69, 16.639], [1.959, 1.967, 18.607], [5.768, 7.922, 17.289], [0.208, 10.024, 14.35], [5.412, 10.243, 13.889], [9.417, 7.772, 17.021]]}, "structure_after_r2SCAN": {"cell_angstrom": [10.5, 10.5, 30.0], "elements": "Si O Si O O Si Si O Si O O O O Si O Si O O O O Si O Si O O Si Si Si O O O O Si O O Si O O O Si O O O Si O Si O O O O O O O Si Si O O O O O O O Si Si Si O Si O O Si O O Hf Hf Hf Hf Hf O O O Hf Hf O Hf Hf O O O O O O Hf O O O O O O Hf Hf O Hf O O O O O O Hf O O O Hf O Hf O Hf Hf O O O O O Hf O Hf O O O O O Hf Hf O Hf Hf O O O O O O O O Cs Cs O Cs Cs O Cs O Cs Cs O Cs", "tags": "111100101001000000000101111000010101001010100010101100110001111111110011222122222111221121121212111112121112121222121121221212121221122121112122111111111111", "positions_angstrom": [[6.929, 4.748, 8.83], [3.715, 3.828, 11.283], [0.517, 1.832, 10.856], [2.611, 7.751, 10.963], [0.617, 8.298, 5.533], [5.634, 7.336, 8.213], [4.295, 5.047, 10.331], [6.863, 6.361, 8.663], [4.238, -0.012, 12.732], [8.092, 10.269, 7.609], [0.619, 5.64, 5.668], [4.836, 8.041, 9.406], [3.835, 1.949, 5.042], [0.667, 4.243, 6.498], [4.625, 6.351, 7.387], [8.202, 0.136, 6.014], [4.425, 3.103, 7.284], [7.179, 9.641, 5.202], [0.771, 4.534, 8.097], [8.822, 2.155, 8.243], [4.677, 1.736, 8.122], [5.476, 4.31, 9.396], [8.435, 2.931, 6.876], [2.752, 9.735, 9.365], [8.801, 4.813, 12.454], [7.017, 10.144, 14.209], [3.53, 2.252, 11.055], [1.352, 7.004, 6.128], [7.817, 1.752, 5.892], [5.42, 7.312, 5.041], [9.778, 3.491, 6.176], [0.394, 8.928, 10.153], [3.579, 0.453, 5.685], [10.293, 3.279, 10.761], [2.006, 3.444, 6.066], [3.677, 8.749, 10.271], [9.753, 10.49, 5.534], [1.272, 7.04, 7.762], [4.489, 9.54, 11.414], [5.799, 8.831, 5.607], [4.48, 1.52, 12.152], [2.869, 7.014, 5.58], [1.983, 1.985, 11.504], [7.788, 0.97, 8.657], [6.238, 1.427, 8.446], [0.658, 9.84, 6.03], [7.905, 2.51, 11.603], [2.009, 0.063, 5.476], [0.634, 6.275, 10.165], [0.725, 9.852, 7.639], [8.027, 0.381, 10.15], [7.8, 0.122, 12.819], [3.978, 0.544, 7.263], [3.627, 3.347, 5.888], [0.963, 7.648, 11.036], [0.722, 1.003, 9.502], [5.976, 8.555, 7.2], [4.214, 4.76, 5.289], [7.401, 4.099, 7.399], [4.944, 6.068, 11.33], [0.445, 7.533, 12.506], [3.886, 1.828, 9.545], [8.8, 3.862, 11.212], [1.476, 5.802, 8.863], [8.4, 0.973, 11.621], [7.551, 8.746, 14.701], [1.156, 9.972, 9.167], [8.102, 4.483, 9.892], [4.566, 9.791, 5.124], [4.319, 6.324, 5.784], [10.025, 0.965, 11.827], [2.988, 5.416, 9.35], [6.997, 3.977, 23.013], [9.584, 2.224, 24.112], [4.334, 9.226, 24.104], [0.534, 5.6, 20.188], [9.586, 9.223, 24.109], [8.437, 0.477, 24.537], [5.588, 5.724, 22.529], [2.866, 5.726, 22.724], [1.75, 3.977, 23.016], [7.731, 9.407, 20.015], [7.359, 7.599, 20.973], [5.771, 2.173, 20.048], [9.583, 5.722, 24.111], [5.628, 3.979, 24.488], [5.825, 9.256, 19.442], [1.823, 0.405, 20.956], [0.378, 7.478, 24.478], [1.062, 5.958, 18.332], [7.086, 3.654, 20.869], [1.75, 7.477, 23.008], [7.062, 0.837, 15.329], [8.436, 3.977, 24.54], [1.323, 7.378, 20.861], [0.377, 3.972, 24.486], [6.141, 1.769, 18.158], [0.579, 9.36, 18.331], [7.76, 0.965, 17.225], [9.143, 2.32, 20.679], [4.229, 0.944, 20.394], [6.999, 7.471, 23.01], [9.329, 6.673, 19.555], [2.863, 2.228, 22.728], [9.721, 1.132, 16.614], [4.254, 3.535, 19.908], [7.992, 9.698, 18.046], [0.339, 2.219, 22.53], [4.543, 5.64, 20.021], [8.118, 5.722, 22.718], [7.177, 0.703, 20.878], [5.585, 2.234, 22.528], [7.001, 0.476, 23.01], [2.863, 9.227, 22.716], [0.159, 0.91, 18.305], [5.626, 0.478, 24.477], [2.51, 2.229, 20.061], [0.878, 9.279, 20.336], [8.437, 7.469, 24.537], [4.223, 7.33, 20.974], [8.113, 2.228, 22.723], [3.187, 7.48, 24.535], [9.629, -0.131, 20.243], [4.334, 2.228, 24.114], [2.834, 9.028, 19.352], [1.748, 0.476, 23.01], [0.429, 2.237, 19.877], [3.187, 0.475, 24.536], [1.872, 4.14, 20.842], [0.336, 9.228, 22.524], [5.628, 7.477, 24.481], [4.324, 9.273, 20.625], [2.257, 7.541, 18.036], [3.186, 3.98, 24.545], [4.336, 5.727, 24.114], [7.885, 5.706, 20.408], [5.586, 9.222, 22.521], [6.332, 5.705, 19.214], [3.78, 6.311, 18.403], [8.704, 1.947, 18.802], [0.343, 5.722, 22.531], [2.54, 7.977, 16.257], [0.377, 0.471, 24.484], [8.11, 9.224, 22.728], [6.073, 3.867, 13.435], [3.655, 7.364, 13.693], [9.473, 4.308, 20.608], [7.772, 7.515, 11.575], [0.975, 4.76, 13.234], [2.887, 10.273, 13.478], [3.835, 0.371, 16.39], [2.084, 1.597, 18.221], [5.852, 7.622, 16.92], [0.285, 9.905, 14.278], [5.45, 10.096, 13.747], [9.492, 7.34, 16.578]]}, "run_times": ["melt and quench of 2 cells with the learned potential PET-MAD, 64 runs (156 atoms): 2,062 to 5,764 s each on 4 vCPUs (AMD EPYC, Intel Xeon).", "r²SCAN relaxation, 125 runs (156 atoms): 145 to 1,074 s each on 16 vCPUs (AMD EPYC, Intel Xeon).", "HSE06 single point, 4 runs (156 atoms): 440 to 993 s each on 16 vCPUs (AMD EPYC, Intel Xeon)."]}